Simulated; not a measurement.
{"formula": "Fe3Rh2", "space_group": "I4/mmm", "property": "optical response and colour of a metal", "method": {"name": "r²SCAN", "program": "dft", "known_error": "In our tests on 21 metals, its reflectance near 633 nm missed the measured one by 4 percentage points in the median, but by 19 to 28 in copper, TiN and AuAl₂, and in an earlier test by 38 in VN."}, "notes": ["The spectrum is that of independent particles, without local fields or spin–orbit coupling. The free electrons' damping isn't calculated, but taken as 0.1 eV. The transitions between bands are smeared by 0.1 eV, and their lifetimes, which would smooth peaks and dips, are left out.", "A reflectance is a flat surface's at normal incidence, and the colour is that of its mirror reflection in daylight. They and ε are means over polarisations. The film is free-standing and has that mean ε, and the sunlight is AM1.5G. The sphere is far smaller than the wavelength, and a value for a range is a mean over photon energy. The dip is the lowest clear local minimum from 390 to 750 nm, and its place is only rough.", "These are the figures of the magnetic order that is given, and can change much with that order. The plasma energy and colour can be far off if the moments are false.", "The lowest plasmon is taken as the first energy at which ε₁ rises through zero with an ε₂ under 2, or under 5 if that zero is sharp. The strongest peak of energy loss can lie far higher. Over 8 eV ε₁ often grazes zero, so the plasmon can be many eV wide, and another zero could have counted. Its energy hasn't been tested against measurement.", "The remaining notes are on the crystal's structure and ground state.", "r²SCAN puts the magnetic metals Cr, Fe and Co too low in energy beside many of their compounds, so one that has been made can seem unstable, most of all where that element is among its competing phases.", "r²SCAN can give a metal moments that are too large, or that the real one lacks, and can choose the wrong order."], "caution": "The crystal's structure or ground state is in some doubt; see the notes after the results.", "values": {"unscreened_plasma_energy_of_free_electrons_eV": 5.67, "least_unscreened_plasma_energy_over_polarisations_eV": 5.52, "polarisation_of_plasmon_and_onset": "none, as they are those of the mean ε", "lowest_plasmon_eV": 8.69, "interband_onset_eV": null, "reflectance_percent": {"450 nm": 58, "550 nm": 56, "633 nm": 56, "650 nm": 56}, "permittivity_at_633_nm": {"ε1": 3.0, "ε2": 25}, "dip_in_reflectance": {"wavelength_nm": 580, "reflectance_percent": 55}, "interband_ε2": {"0.5 eV": 22, "0.75 eV": 31, "1 eV": 20, "1.25 eV": 21, "1.5 eV": 25, "2 eV": 25, "3 eV": 21, "5 eV": 7.0}, "colour_CIELAB": {"L*": 80, "a*": 0, "b*": -2, "C*": 2}, "sunlight_absorbed_by_an_opaque_piece_percent": 40, "daylight_through_a_10_nm_film_percent": 17, "width_of_hyperbolic_range_eV": 0.0, "absorption_of_a_small_sphere_in_water_um2_per_um3": {"400 to 700 nm": 11, "700 to 1350 nm": 5.4}, "mean_interband_ε2_from_800_to_2500_nm": 24}, "structure": {"cell": {"a": 2.951, "c": 15.022}, "sites": [["Fe", "2a", 0, 0, 0], ["Fe", "4e", 0, 0, 0.2033], ["Rh", "4e", 0, 0, 0.3993]], "relaxed_in": "r²SCAN", "starting_structure": "a calculated one from the Alexandria database"}, "ground_state": {"method": "r²SCAN", "program": "dft", "energy_above_hull_meV_per_atom": 12, "magnetic_order": "ferromagnetic"}, "notes_on_the_results": {"notes": ["The free electrons' plasma energy is 5.67 eV (5.5 across c and 6.0 along c). The mean ε₁ first rises through zero at 1.20 eV, but with an ε₂ of 22 that is too damped to count as a plasmon. The lowest zero that is sharp, or has little loss, is the plasmon at 8.69 eV.", "Up to 8 eV, the mean ε₂ of the transitions between bands has local peaks of 26 at 1.8 eV and 3.8 at 7.6 eV. It is already over 1 at 0.3 eV, the lowest energy that is looked at, so no onset is given. A clear window, in which it stays under 1 just above the plasmon, is looked for only where the plasmon lies under 5 eV.", "At 633 nm, depending on the polarisation, it reflects 57% across c and 53% along c, a contrast of 4 points.", "The absorption of a small sphere of it in water has no strong, clear peak between 0.5 and 5 eV, but rises to 72 μm² per μm³ by 5 eV. The sphere's plasmon needs ε₁ near −3.5 and a small ε₂.", "From 2.32 eV to 2.80 eV, ε₁ is negative for one polarisation and positive for another, and that is the widest of several such stretches. But to count as hyperbolic it has to be larger in size than ε₂ in both, and no such range is 0.05 eV wide. Within that stretch it comes nearest at 2.68 eV, where ε is −2.8 + 24i across c and 1.2 + 23i along c.", "The remaining notes are on the crystal's structure and ground state.", "The ground state leaves out spin–orbit coupling, which is strong on Rh, and can change or remove the moments, and with them the order and any gap."]}, "run_times": {"this_property": ["r²SCAN single point with independent-particle optics (5 atoms, 1,600 k-points, 95 bands, k·p interpolation between the k-points, spin-polarised): 2.9 min on 4 vCPUs (AMD EPYC)."]}}